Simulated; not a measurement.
{"formula": "AgCuGa2Te2Se2", "space_group": "C2", "property": "doping limits", "method": {"name": "r²SCAN+rVV10 supercells of the charged native defects, at one k-point, corrected for their size, and set against HSE06's band edges", "program": "VASP 6.6.1, with our DFT code for the band edges and the permittivity, and pydefect 0.10.1 for the correction", "known_error": "Where two crystals' limits differed by 0.75 eV or more, the one with the lower value had reached the higher measured carrier density in 26 of 26 p-type pairs, mostly against three oxides, and 36 of 47 n-type ones, and in wide gaps the limits can be too hopeful by 0.7 eV or more."}, "notes": ["A limit is the Fermi level at which the first of these native defects costs nothing, and says nothing of whether a dopant dissolves or is shallow.", "The remaining notes are on the crystal's structure and ground state.", "r²SCAN+rVV10 puts Cu's and Ag's filled d levels too high, so such a compound's gap is typically 0.6 to 1.1 eV too narrow, and can close.", "With spin–orbit coupling a gap in r²SCAN+rVV10 is usually too narrow, so it needn't be nearer the real one than the gap without."], "values": {"host_band_gap_eV": 1.19, "p_type_limit_above_valence_band_eV": -0.12, "n_type_limit_below_conduction_band_eV": 0.59, "growth_for_these_limits": "the best for each doping", "are_only_lower_bounds": true}, "structure": {"cell": {"a": 8.38, "b": 11.56, "c": 5.911, "beta": 134.21}, "sites": [["Ag", "2a", 0, 0, 0], ["Cu", "2b", 0, 0.7792, 0.5], ["Ga", "2a", 0, 0.5096, 0], ["Ga", "2b", 0, 0.2717, 0.5], ["Te", "4c", 0.2378, 0.6477, 0.9853], ["Se", "4c", 0.2315, 0.3855, 0.466]], "relaxed_in": "r²SCAN+rVV10", "starting_structure": "a calculated one from the Materials Project"}, "ground_state": {"method": "r²SCAN+rVV10", "program": "our DFT code", "energy_above_hull_meV_per_atom": 34, "magnetic_order": "none"}, "notes_on_the_results": {"notes": ["The limits are from vacancies of Ag, Cu, Ga, Te and Se; interstitial Ag, Cu, Ga, Te and Se; the antisites Se on Ag, Se on Cu, Se on Ga, Te on Ag, Te on Cu, Te on Ga, Ag on Se, Ag on Te, Cu on Se, Cu on Te, Ga on Se, Ga on Te, Ga on Ag, Ga on Cu, Ag on Ga and Cu on Ga. Net charges are in brackets, with any spin. With its electrons paired, each is taken at its usual charges, or, if it has none, at growing charges of both signs, up to one that is too great for it, and beyond 4 only as far as its ions' full charges lead. Unpaired electrons are tried where one of those states has a level for them. A listed state needn't be the defect's stable one anywhere in the gap, and at a high charge may include carriers that the host traps beside it. The supercell has 48 atoms, and its images lie 11.1 Å apart. There, at one mean-value k-point, away from Γ, VASP relaxed 122 defect structures with PBEsol, and then, with r²SCAN+rVV10, each defect's best at each charge that it held. A relaxation stops, often at its first step in the second functional, once it is predicted to gain under 4 meV more in the first or 8 meV in the second, and that gain is counted. One that runs out of steps may have up to 50 meV left. The size correction (after Kumagai and Oba) uses a static permittivity of 12.0 to 12.6 by axis.", "Aligned by the mean electrostatic potential, HSE06's valence-band top lies 0.37 eV below r²SCAN+rVV10's, and its conduction-band bottom 0.23 eV above r²SCAN+rVV10's, whose gap is 0.59 eV with the supercell's settings. These values leave out spin–orbit coupling, which narrows the ground state's gap by 0.12 eV. The chemical potentials are bounded by the crystal's competing phases, calculated in our DFT code with r²SCAN+rVV10 at 0 K. Any lower form of its own formula is ignored. These energies put the crystal 34 meV per atom above its competing phases of other formulas, so it is taken as level with them, which narrows the chemical potentials' range or fixes them.", "p-type limit: −0.12 eV, counted from the valence-band top into the gap, and so inside the band. Only with the Fermi level there would Ga on Ag (2+) cost nothing. By HSE06's edges that is too near the edge to tell whether p-type doping is hindered. This is with chemical potentials, counted from the elements at 0 K, of −0.12 eV for Ag, −0.20 eV for Cu, −1.08 eV for Ga, 0.00 eV for Te and −0.48 eV for Se, in equilibrium with elemental Te, solid AgGaTe₂ from the Materials Project, solid CuGaSe₂ from the Materials Project, solid Ag₂Te from the Materials Project and solid CuGaTe₂ from the Materials Project.", "In that growth, with the Fermi level at the valence-band top, the formation energies, in the order in which the donors would pin it, are 0.23 eV for Ga on Ag (2+), 0.29 eV for Ga on Cu (2+), 1.66 eV for Te on Cu (3+), 1.73 eV for Te on Ag (3+), 0.59 eV for interstitial Ag (+), 1.99 eV for interstitial Ga (3+), 0.68 eV for interstitial Cu (+), 1.47 eV for Te on Cu (2+, spin 1/2), 1.49 eV for Te on Ag (2+, spin 1/2), 2.41 eV for Se on Ag (3+), 0.98 eV for Ga on Ag (+, spin 1/2), 1.97 eV for the Se vacancy (2+), 2.04 eV for the Te vacancy (2+), 1.06 eV for Ga on Cu (+, spin 1/2), 1.07 eV for Te on Ga (+), 3.42 eV for Se on Cu (3+), 2.42 eV for interstitial Ga (2+, spin 1/2), 1.36 eV for Te on Ag (+), 1.37 eV for Te on Cu (+), 1.55 eV for Se on Ag (+), 1.57 eV for Ag on Se (+), 1.83 eV for Se on Ga (+), 1.95 eV for Se on Cu (+), 2.10 eV for Cu on Se (+), 2.22 eV for interstitial Ga (+), 2.58 eV for Ag on Te (+), 2.65 eV for Ga on Se (+), 3.14 eV for Ga on Te (+) and 3.16 eV for Cu on Te (+). Where a defect costs more at a greater charge, by these energies it never takes that charge with the Fermi level in the gap. Ga on Ag (2+) has 2 Se at 2.51 Å and 2 Te at 2.62 Å, where Ag had 2 Se at 2.62 Å and 2 Te at 2.74 Å.", "n-type limit: 0.59 eV, counted from the conduction-band bottom into the gap. With the Fermi level there, the Cu vacancy (−) costs nothing. This is with chemical potentials, counted from the elements at 0 K, of 0.00 eV for Ag, −0.07 eV for Cu, −0.72 eV for Ga, −0.24 eV for Te and −0.73 eV for Se, in equilibrium with elemental Ag, solid AgGaTe₂ from the Materials Project, solid CuGaSe₂ from the Materials Project, solid Ag₂Te from the Materials Project and solid CuGaTe₂ from the Materials Project.", "In that growth, with the Fermi level at the conduction-band bottom, the formation energies, in the order in which the acceptors would pin it, are −0.59 eV for the Cu vacancy (−), −0.50 eV for the Ag vacancy (−), −0.24 eV for Cu on Ga (2−), −0.08 eV for Ag on Ga (2−), 0.31 eV for the Ga vacancy (3−), 0.80 eV for the Ga vacancy (2−, spin 1/2), 0.43 eV for Cu on Ga (−, spin 1/2), 1.17 eV for the Te vacancy (2−), 0.62 eV for Ag on Ga (−, spin 1/2), 1.97 eV for Ga on Se (3−), 1.33 eV for the Se vacancy (2−), 2.23 eV for Cu on Se (3−), 2.42 eV for Cu on Te (3−), 2.42 eV for Ag on Se (3−), 3.24 eV for Ga on Te (3−), 2.26 eV for Cu on Se (2−, spin 1/2), 2.26 eV for interstitial Se (2−), 2.28 eV for Cu on Te (2−, spin 1/2), 2.54 eV for Ga on Se (2−, spin 1/2), 1.31 eV for Ag on Te (−), 2.70 eV for Ga on Te (2−, spin 1/2), 1.50 eV for Cu on Te (−), 1.69 eV for Ag on Se (−), 1.70 eV for the Te vacancy (−, spin 1/2), 1.81 eV for Ga on Te (−), 1.98 eV for Cu on Se (−), 2.10 eV for Ga on Se (−), 2.19 eV for interstitial Se (−, spin 1/2) and 2.71 eV for interstitial Te (−, spin 1/2). Where a defect costs more at a greater charge, by these energies it never takes that charge with the Fermi level in the gap. For interstitial Te (2−) and Ag on Te (3−) there is only a rough estimate from PBEsol, by which each would pin the Fermi level later. Around the Cu vacancy (−), its 2 nearest Se (at first 2.45 Å away) move by under 0.05 Å on average, and its 2 nearest Te (at first 2.56 Å away) move about 0.25 Å inwards.", "The Te vacancy (+), Se on Ag (2+), Se on Cu (2+), Se on Ga (3+), Se on Ga (2+), Te on Ga (3+), Te on Ga (2+), Ag on Se (3+), Ag on Se (2+), Ag on Te (3+), Ag on Te (2+), Cu on Se (3+), Cu on Se (2+), Cu on Te (3+), Cu on Te (2+), Ga on Se (3+), Ga on Se (2+), Ga on Te (3+) and Ga on Te (2+) are left out, since each doesn't hold that charge here, and takes electrons from the valence band or from distant atoms. Interstitial Te (3−) and Ag on Se (2−) are left out, since each doesn't hold that charge here, and gives electrons to the conduction band or to distant atoms. Whether a defect holds a charge was tested only in PBEsol or r²SCAN, so a state that is left out might be held with the Fermi level between r²SCAN's band edge and HSE06's. The p-type limit lies beyond r²SCAN's own band edge, so such a state could pin the Fermi level sooner. Ag on Cu and Cu on Ag weren't calculated, being neutral at the ions' usual charges. But such an added ion may take another charge, so a limit may be too hopeful. A hole or an electron in a wide orbital that is made of a band's own states is taken to move with that band's edge from r²SCAN to HSE06. The formation energies above include that change, which is 0.37 eV for interstitial Ga (2+, spin 1/2), 0.74 eV for Se on Cu (3+), 0.74 eV for Ag on Te (+), 0.74 eV for Cu on Te (+), 0.74 eV for Ga on Te (+), 0.37 eV for the Te vacancy (−, spin 1/2), 0.37 eV for the Ga vacancy (2−, spin 1/2), 0.37 eV for Ag on Ga (−, spin 1/2), 0.23 eV for Cu on Te (2−, spin 1/2), 0.37 eV for Cu on Ga (−, spin 1/2), 0.37 eV for Ga on Se (2−, spin 1/2) and 0.23 eV for Ga on Te (2−, spin 1/2)."]}, "run_times": {"this_property": ["Our DFT code, r²SCAN single point, 2 runs (8 atoms): 11 s (48 k-points) and 45 s (200 k-points) on 4 vCPUs (Intel Xeon).", "Our DFT code, r²SCAN single point with band energies, 3 runs (8 atoms): from 13 s (112 k-points, bands at 4 k-points) to 39 s (120 k-points, bands at 180 k-points) on 4 vCPUs, summing to 75 s.", "Our DFT code, HSE06 single point with band energies (8 atoms, 75 k-points, bands at 2 k-points): 1.9 min on 16 vCPUs (Intel Xeon 6975P-C).", "Our DFT code, r²SCAN DFPT Γ-point phonons, permittivity and Born charges with their ground state (8 atoms, 200 k-points, further k-points of its own for the field's response): 2.9 min on 16 vCPUs (AMD EPYC).", "pydefect, finite-size charge corrections, 181 runs: 1 to 4 s each on 4 vCPUs, summing to 6.7 min.", "Its runs, timed or not, include those on the perfect crystal, and any on an element, but not those behind its hull of competing phases."]}}